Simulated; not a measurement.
{"formula": "Pd2RhO4", "space_group": "C2/m", "property": "orbital make-up of the electronic states", "method": {"name": "r²SCAN, with Löwdin's projections of the states", "program": "our DFT code", "known_error": "In our tests on 61 crystals, our DFT code and VASP agreed within 0.05 eV on a centre and 1 point on a share nine times in ten, but another choice of orbitals often changes a share by 10 to 60% of itself, and typically moves a centre by 0.1 eV, or by 0.3 for an early metal's d and 0.7 for a metal's p."}, "notes": ["Our DFT code projects the states on free atoms' orbitals, made orthogonal by Löwdin's method, and our own script averages over energy, so counts and shares are approximate.", "A shell's centre is the mean energy of the middle 80% of its filled states, over all its element's atoms, and its marks are the means around their 10% and 90% points. Its count includes its share of the bonds, so a formally empty shell has one too.", "What a shell has below the lowest energy that is counted, as in the 2s bands of N, O and F, is left out, so its count can be short.", "Energies are from the Fermi level, and states are counted down to −12 eV. A shell may have gaps between its marks, so its centre is a mean and needn't be a level. Weight in a distant band can pull a mark far out, and the centre too.", "Densities of states are of both spins, and are converged to about 5%, except beside narrow peaks and in dips. Those at the Fermi level are averaged over about 0.1 eV, so beside a steep edge they take in its tail.", "The rest of the states lies in shells that aren't named, such as most elements' outer s, or in no orbital, as between the atoms. Most metals' empty p shells aren't projected on, so their neighbours' counts and shares take in part of that weight.", "The remaining notes are on the crystal's structure and ground state.", "Without a U, r²SCAN can turn an insulating oxide or halide with moments into a metal.", "r²SCAN can give a metal moments that are too large, or that the real one lacks, and can choose the wrong order."], "caution": "The crystal's structure or ground state is in some doubt; see the notes after the results.", "values": {"filled_shells": {"Pd 4d": {"electrons_per_atom": 8.5, "centre_eV": -3.09, "lower_mark_eV": -6.2, "upper_mark_eV": -1.1}, "Rh 4d": {"electrons_per_atom": 7.0, "centre_eV": -3.28, "lower_mark_eV": -7.0, "upper_mark_eV": -0.6}, "O 2p": {"electrons_per_atom": 4.8, "centre_eV": -4.38, "lower_mark_eV": -6.9, "upper_mark_eV": -1.0}}, "states_at_the_fermi_level_per_eV_per_atom": 0.23, "mean_states_per_eV_per_atom_in_ranges_from_the_fermi_level": {"−1.5 to 0 eV": 0.82, "−0.3 to 0 eV": 0.51, "0 to 0.3 eV": 0.18, "0 to 1.5 eV": 0.37}, "shares_at_the_fermi_level_percent": {"O 2p": 44, "Rh 4d": 36, "Pd 4d": 16, "the rest": 4}, "states_at_the_fermi_level_per_eV_per_atom_of_its_element": {"Pd 4d": 0.13, "Rh 4d": 0.58, "O 2p": 0.18}}, "structure": {"cell": {"a": 12.13, "b": 3.12, "c": 4.374, "beta": 109.97}, "sites": [["Pd", "4i", 0.2945, 0, 0.3422], ["Rh", "2a", 0, 0, 0], ["O", "4i", 0.153, 0, 0.9294], ["O", "4i", 0.4427, 0, 0.7086]], "relaxed_in": "r²SCAN", "starting_structure": "a calculated one from the Alexandria database"}, "ground_state": {"method": "r²SCAN", "program": "our DFT code", "energy_above_hull_meV_per_atom": 109, "magnetic_order": "ferromagnetic", "kind_of_order_is_decided_in_this_method": false}, "notes_on_the_results": {"notes": ["Within 1.5 eV of the Fermi level the density of states, per eV and atom and averaged over about 0.1 eV, is highest (1.37) at the lower end of that range. Within 1.5 eV of the Fermi level it is lowest (0.17) at +0.15 eV.", "The remaining notes are on the crystal's structure and ground state.", "The magnetic order is undecided, since the lowest states are too close to rank with confidence.", "The ground state leaves out spin–orbit coupling, which is strong on Rh, and can change or remove the moments, and with them the order and any gap."]}, "run_times": {"this_property": ["Our DFT code, r²SCAN single point with density of states (7 atoms, 1,296 k-points, 7,744-point k-mesh for the density of states, spin-polarised): 83 s on 16 vCPUs (Intel Xeon)."]}}